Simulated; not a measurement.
{"formula": "HfVGa", "space_group": "Imma", "property": "orbital make-up of the electronic states", "method": {"name": "r²SCAN, with Löwdin's projections of the states", "program": "our DFT code", "known_error": "In our tests on 61 crystals, our DFT code and VASP agreed within 0.05 eV on a centre and 1 point on a share nine times in ten, but another choice of orbitals often changes a share by 10 to 60% of itself, and typically moves a centre by 0.1 eV, or by 0.3 for an early metal's d and 0.7 for a metal's p."}, "notes": ["Our DFT code projects the states on free atoms' orbitals, made orthogonal by Löwdin's method, and our own script averages over energy, so counts and shares are approximate.", "A shell's centre is the mean energy of the middle 80% of its filled states, over all its element's atoms, and its marks are the means around their 10% and 90% points. Its count includes its share of the bonds, so a formally empty shell has one too.", "Energies are from the Fermi level, and states are counted down to −17 eV. A shell may have gaps between its marks, so its centre is a mean and needn't be a level. Weight in a distant band can pull a mark far out, and the centre too.", "Densities of states are of both spins, and are converged to about 5%, except beside narrow peaks and in dips. Those at the Fermi level are averaged over about 0.1 eV, so beside a steep edge they take in its tail.", "The rest of the states lies in shells that aren't named, such as most elements' outer s, or in no orbital, as between the atoms. Most metals' empty p shells aren't projected on, so their neighbours' counts and shares take in part of that weight.", "These states are calculated without spin–orbit coupling, which would split Hf 5d.", "The remaining notes are on the crystal's structure and ground state.", "r²SCAN can give a metal moments that are too large, or that the real one lacks, and can choose the wrong order.", "r²SCAN's large moments on V made several metals' volumes over 5% too large in our tests."], "caution": "The crystal's structure or ground state is in some doubt; see the notes after the results.", "structure": {"cell": {"a": 5.162, "b": 5.258, "c": 7.463}, "sites": [["Hf", "4e", 0, 0.25, 0.6144], ["V", "4c", 0.25, 0.25, 0.25], ["Ga", "4a", 0, 0, 0]], "relaxed_in": "r²SCAN", "starting_structure": "a calculated one from the Alexandria database"}, "values": {"filled_shells": {"Hf 5d": {"electrons_per_atom": 3.0, "centre_eV": -1.85, "lower_mark_eV": -5.0, "upper_mark_eV": -0.4}, "V 3d": {"electrons_per_atom": 3.9, "centre_eV": -1.49, "lower_mark_eV": -3.4, "upper_mark_eV": -0.5}, "Ga 4s": {"electrons_per_atom": 1.1, "centre_eV": -7.13, "lower_mark_eV": -9.2, "upper_mark_eV": -3.2}, "Ga 4p": {"electrons_per_atom": 2.6, "centre_eV": -3.09, "lower_mark_eV": -6.7, "upper_mark_eV": -1.1}}, "states_at_the_fermi_level_per_eV_per_atom": 0.58, "mean_states_per_eV_per_atom_in_ranges_from_the_fermi_level": {"−1.5 to 0 eV": 0.96, "−0.3 to 0 eV": 0.56, "0 to 0.3 eV": 0.78, "0 to 1.5 eV": 0.72}, "shares_at_the_fermi_level_percent": {"Hf 5d": 47, "V 3d": 34, "Ga 4p": 6, "Ga 4s": 1, "the rest": 12}, "states_at_the_fermi_level_per_eV_per_atom_of_its_element": {"Hf 5d": 0.82, "V 3d": 0.59, "Ga 4s": 0.013, "Ga 4p": 0.11}}, "ground_state": {"method": "r²SCAN", "program": "our DFT code", "energy_above_hull_meV_per_atom": 39, "magnetic_order": "ferrimagnetic"}, "notes_on_the_results": {"notes": ["Within 1.5 eV of the Fermi level the density of states, per eV and atom and averaged over about 0.1 eV, is highest (1.36) at −1.35 eV. It stays above half of that from −2.23 to −0.28 eV, which reaches beyond those 1.5 eV. Within 1.5 eV of the Fermi level it is lowest (0.51) at −0.10 eV.", "The remaining notes are on the crystal's structure and ground state.", "Another structure of this formula, one built by analogy with a form of HfVSi, in space group P4/nmm, lies 24 meV per atom below the crystal.", "In its magnetic order, a distortion shifts atoms by up to 0.02 Å, which is averaged out in the structure that is given."]}, "run_times": {"this_property": ["Our DFT code, r²SCAN single point with density of states (12 atoms, 245 k-points, 1,521-point k-mesh for the density of states, spin-polarised): 71 s on 16 vCPUs (AMD EPYC)."]}}